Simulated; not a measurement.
{"formula": "Pd3PtGa", "space_group": "Pnma", "property": "electric field gradients and quadrupole couplings", "method": {"name": "r²SCAN", "program": "our DFT code", "known_error": "These runs use's own PAW data, which differ from the ground state's."}, "notes": ["The gradients are for atoms at rest. Vzz is the tensor's principal value of largest size. A coupling is the size of eQVzz/h, for the isotope's tabulated quadrupole moment Q (Stone, IAEA, INDC(NDS)-0833, 2021). A site's number counts its element's sites in the structure's order.", "Spin–orbit coupling is left out, which can move the gradients at and beside Pt. In our tests it moved some heavy elements' by next to nothing, and Bi's in Bi₂Se₃ by over half.", "We haven't compared a gradient at Pt with measurement, so the known error doesn't cover it."], "caution": "Some of these results are doubtful; see the notes after them.", "values": {"sites": {"Pd1": {"Vzz_1e21_V_per_m2": -1.21, "asymmetry": 0.93, "isotope": "105Pd", "quadrupole_coupling_size_MHz": 19.3, "highest_NQR_line_MHz": 5.15}, "Pd2": {"Vzz_1e21_V_per_m2": -4.55, "asymmetry": 0.5, "isotope": "105Pd", "quadrupole_coupling_size_MHz": 72.6, "highest_NQR_line_MHz": 20.8}, "Pd3": {"Vzz_1e21_V_per_m2": -4.15, "asymmetry": 0.85, "isotope": "105Pd", "quadrupole_coupling_size_MHz": 66.2, "highest_NQR_line_MHz": 17.9}, "Pt": {"Vzz_1e21_V_per_m2": -4.54, "asymmetry": 0.19, "Vzz_axis": "at 88° to its shortest bond (to Ga)"}, "Ga": {"Vzz_1e21_V_per_m2": 5.64, "asymmetry": 0.06, "isotope": "69Ga", "quadrupole_coupling_size_MHz": 23.3, "highest_NQR_line_MHz": 11.7}}}, "structure": {"cell": {"a": 5.414, "b": 4.151, "c": 13.217}, "sites": [["Pd", "4c", 0.1285, 0.25, 0.0352], ["Pd", "4c", 0.1935, 0.25, 0.6492], ["Pd", "4c", -0.0049, 0.25, 0.2325], ["Pt", "4c", 0.1225, 0.25, 0.4359], ["Ga", "4c", 0.2069, 0.25, 0.8449]], "relaxed_in": "r²SCAN", "starting_structure": "a calculated one from the Alexandria database"}, "ground_state": {"method": "r²SCAN", "program": "our DFT code", "energy_above_hull_meV_per_atom": 31, "magnetic_order": "none"}, "notes_on_the_results": {"notes": ["By Löwdin's projections in our DFT code, Pt's d orbitals hold 9.05 electrons, and dxy + dx²−y² − (dxz + dyz)/2 − dz² is −0.02, with z along the axis of Vzz. These counts move charge from anions to cations, so they compare only between sites with like neighbours, and to about 0.03 electron. A positive imbalance makes Vzz more positive, but uneven p orbitals, which aren't counted, often outweigh it.", "The gradient at Pd1, Pd2, Pd3 and Pt is what is left of large parts that cancel. In our repeats of gradients over 0.3 × 10²¹ V/m² that passed our other checks, our DFT code's and VASP's sizes differed by over a quarter at 3 of 36 sites of Pd.", "At Pd1, Pd2, Pd3 and Ga, a coarser mesh of k-points may change the gradient by up to a quarter, or by 0.04 × 10²¹ V/m² where it is small.", "Where the asymmetry is near 1, Vzz's sign and axis say little.", "The remaining notes are on the crystal's structure and ground state.", "The crystal's relaxation moved far from the starting structure."]}, "run_times": {"this_property": ["Our DFT code, r²SCAN single point with electric field gradients (20 atoms, 624 k-points): 37 s on 16 vCPUs (Intel Xeon).", "Our DFT code, r²SCAN single point with electric field gradients on a coarser k-mesh as a check (20 atoms, 300 k-points): 2.6 min on 4 vCPUs (Intel Xeon).", "Our DFT code, r²SCAN single point (20 atoms, 300 k-points): 41 s on 16 vCPUs (Intel Xeon).", "Together these used 31 vCPU-minutes."]}}